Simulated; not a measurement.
{"formula": "Tl3AlCl6", "space_group": "Cmc2_1", "property": "band gap", "method": {"name": "HSE06, without phonons or spin–orbit coupling, but for the values that name the coupling", "program": "dft", "known_error": "In our tests on ten halides of Tl or Pb, HSE06 without spin–orbit coupling missed the measured gap by 0.3 eV on average, either way."}, "notes": ["HSE06's band edges were sought on its k-mesh, at points where the ground state's bands lie at or near their edges, and where its own levels pointed to a narrower gap. So a place that symmetry doesn't fix is usually taken from those bands, and is only rough.", "The change that spin–orbit coupling makes to the gap is from HSE06 made self-consistent with it.", "In our tests on five halides of Tl or Pb, HSE06's gap with the coupling was 0.4 to 1.0 eV narrower than the measured one.", "Coordinates of k are in the reciprocal axes of the conventional cell."], "caution": "The crystal's structure or ground state is in some doubt; see the notes after the results.", "values": {"band_gap_eV": 4.35, "gap_type": "indirect", "valence_top_at": "near k = (0.63, 0.02, 0.37)", "conduction_bottom_at": "zone-boundary point k = (0, 1, 0)", "least_direct_gap_eV": 4.4, "least_direct_gap_at": "zone-boundary point k = (0, 1, 0)", "band_gap_with_spin_orbit_eV": 4.14, "least_direct_gap_with_spin_orbit_eV": 4.19}, "structure": {"cell": {"a": 10.935, "b": 15.703, "c": 7.506}, "sites": [["Tl", "4a", 0, 0.0999, 0], ["Tl", "8b", 0.1788, 0.4055, 0.0201], ["Al", "4a", 0, 0.2944, 0.5787], ["Cl", "4a", 0, 0.2644, 0.3021], ["Cl", "4a", 0, 0.4309, 0.6167], ["Cl", "8b", 0.1608, 0.2454, 0.7075], ["Cl", "8b", 0.1707, 0.0069, 0.2635]], "relaxed_in": "r²SCAN+rVV10", "starting_structure": "a calculated one from the Alexandria database"}, "ground_state": {"method": "r²SCAN+rVV10", "program": "dft", "energy_above_hull_meV_per_atom": 46, "band_gap_eV": 3.8, "band_gap_with_spin_orbit_eV": 3.58, "magnetic_order": "none"}, "notes_on_the_results": {"notes": ["The remaining notes are on the crystal's structure and ground state.", "The crystal's relaxation moved far from the starting structure.", "The crystal's strongest bonds, judged by their lengths, formed chains before its relaxation, and now form a three-dimensional network."]}, "run_times": {"this_property": ["HSE06 single point with band energies, 2 runs (20 atoms, 8 k-points, bands at 3 k-points): 31 to 73 s each on 16 vCPUs (Intel Xeon).", "HSE06+SOC single point with band energies (20 atoms, 8 k-points, bands at 3 k-points): 2.6 min on 32 vCPUs (AMD EPYC).", "Together these used 1.9 vCPU-hours."]}}